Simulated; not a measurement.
{"formula": "BaF", "space_group": "Fddd", "property": "relaxed structure and formation energy", "method": {"name": "r²SCAN", "program": "dft", "known_error": "On oxides and halides in our tests, it missed measured formation enthalpies by 0.07 eV per atom and volumes by 1% on average. Its competing phases and elements may have used any of our builds. Put on one zero, their energies agreed within 0.13 meV per atom in nine of ten, but about one magnetic run in fifty ended in another state."}, "notes": ["A learned potential took the relaxation's first steps, and DFT finished it. No distortion of lower symmetry was looked for, except any that an order of spins or orbitals brings, so the crystal may be unstable against one.", "The formation energy is relative to bcc Ba and F₂ molecules.", "Its gap is called direct or indirect in the zone of the magnetic cell, which is twice as large as the crystal's primitive cell and folds its bands.", "r²SCAN can choose the wrong magnetic order, or give one to a crystal that really has none."], "structure": {"origin_choice": 2, "cell": {"a": 8.626, "b": 9.703, "c": 12.582}, "sites": [["Ba", "16f", 0.125, 0.347, 0.125], ["F", "16g", 0.125, 0.125, 0.2507]], "relaxed_in": "r²SCAN", "before_relaxation": {"source": "a calculated one from the Alexandria database", "space_group": "Fddd", "origin_choice": 2, "cell": {"a": 8.711, "b": 9.749, "c": 12.682}, "sites": [["Ba", "16f", 0.125, 0.3497, 0.125], ["F", "16g", 0.125, 0.125, 0.2512]]}}, "values": {"formation_energy_eV_per_atom": -3.08, "cohesive_energy_eV_per_atom": 4.54, "band_gap_eV": 0.14, "gap_is_direct": false, "least_direct_gap_eV": 0.31, "density_g_per_cm3": 3.94, "volume_Å3_per_atom": 32.91, "magnetic_order": "antiferromagnetic", "kind_of_order_is_decided_in_this_method": true, "net_moment_μB_per_formula_unit": 0.0, "dimensions_of_bonding": 3, "is_polar": false, "nearest_neighbours_Å": {"Ba–F": 2.67}, "neighbours": {"Ba": "4 F (2 at 2.67 and 2 at 2.68 Å) [BaF₄, with angles of 73, 75, 115 and 168°]", "F": "4 Ba (2 at 2.67 and 2 at 2.68 Å)"}, "energy_above_hull_meV_per_atom": null}, "notes_on_the_results": {"notes": ["The energy above the hull has no value, since the competing phases weren't searched for spins that no one atom holds, which could lower them too. Nor were the elements, so the formation energy may be too low.", "Through its 4 F, Ba shares edges with 3 Ba, and corners with 6 Ba (Ba–F–Ba 109 to 115°).", "The spin density's absolute value adds up to 0.44 μB per formula unit, and the moments within atomic spheres, without their signs, to 0.02. Before it's relaxed, this state lies 14.3 meV per atom below the one without spin. Another pattern of the spins is too close in energy to rank, so the pattern is in doubt, and with it the bands near the Fermi level. DFT often gives a crystal a spread spin that the real one lacks, so that spin, and any gap that it opens, may not be real.", "In its magnetic order, a distortion strains the crystal by up to 0.5% and shifts atoms by up to 0.02 Å, which is averaged out in the structure that is given. Before that averaging, Ba has 4 F (2 at 2.66 and 2 at 2.69 Å)."]}, "run_times": {"relaxation_and_ground_state": ["The learned potential PET-MAD, first guess at the structure, which DFT may not use (8 atoms): 14 s on 4 vCPUs (AMD EPYC).", "r²SCAN single point, 4 runs (8 atoms): from 7 s (75 k-points, light settings) to 20 s (400 k-points) on 4 vCPUs (AMD EPYC), summing to 58 s.", "r²SCAN relaxation, 2 runs (8 atoms): 8 s (189 k-points, 2 steps) and 13 s (144 k-points, 5 steps) on 16 vCPUs (AMD EPYC).", "r²SCAN single point, 18 runs: from 7 s (8 atoms, 4×4×4 k-mesh, light settings) to 5.7 min (16 atoms, 32 k-points, spin-polarised, light settings) on 4 vCPUs (Intel Xeon), summing to 23 min.", "r²SCAN single point, 4 runs (16 atoms, 256 k-points, spin-polarised): 2.4 to 5.3 min each on 16 vCPUs (Intel Xeon), summing to 14 min.", "r²SCAN relaxation (16 atoms, 90 k-points, spin-polarised, 4 steps): 62 s on 16 vCPUs (Intel Xeon).", "r²SCAN single point with band energies, 3 runs (16 atoms, 256 k-points, spin-polarised): from 98 s (bands at 15 k-points) to 9.8 min (bands at 173 k-points) on 16 vCPUs (Intel Xeon), summing to 15 min.", "Together these used 9.7 vCPU-hours."]}}